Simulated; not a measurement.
{"molecule": "TiCl3", "what": "How titanium trichloride ionises, takes up an electron and breaks into ions, in the gas", "formula": "Cl3Ti", "about": "Each species is calculated as one molecule in vacuum, in its lowest form found. Molecules are chosen to fill series, and some have never been made.", "series": ["The ions of MCl3, in the gas", "The ions of TiCl2X, in the gas", "The ions of TiX3, in the gas", "The ions of TiCp₃₋ₙClₙ, in the gas", "The ions of TiH₃₋ₙClₙ, in the gas", "The ions of TiMe₃₋ₙClₙ, in the gas", "The ions of TiF₃₋ₙClₙ, in the gas", "The ions of TiClₙ, in the gas", "The ions of TiCl₃₋ₙBrₙ, in the gas", "The ions of TiCl₃₋ₙIₙ, in the gas", "The ions of TiCl₃₋ₙ(NH2)ₙ, in the gas", "The ions of TiCl₃₋ₙ(NMe2)ₙ, in the gas", "The ions of TiCl₃₋ₙ(NEtMe)ₙ, in the gas", "The ions of TiCl₃₋ₙ(NEt2)ₙ, in the gas", "The ions of TiCl₃₋ₙ(OH)ₙ, in the gas", "The ions of TiCl₃₋ₙ(OMe)ₙ, in the gas", "The ions of TiCl₃₋ₙ(OEt)ₙ, in the gas", "The ions of TiCl₃₋ₙ(OiPr)ₙ, in the gas", "The ions of TiCl₃₋ₙ(OtBu)ₙ, in the gas", "Ions by the loss of Cl from MCl3, in the gas", "Ions by the loss of Cl from TiCl2X, in the gas", "Ions by the loss of X from TiCl2X, in the gas", "Ions by the loss of X from TiX3, in the gas", "Ions by the loss of Cl from TiCp₃₋ₙClₙ, in the gas", "Ions by the loss of Cl from TiH₃₋ₙClₙ, in the gas", "Ions by the loss of Cl from TiF₃₋ₙClₙ, in the gas", "Ions by the loss of Cl from TiClₙ, in the gas", "Ions by the loss of Cl from TiCl₃₋ₙBrₙ, in the gas", "Ions by the loss of Cl from TiCl₃₋ₙ(NH2)ₙ, in the gas", "Ions by the loss of Cl from TiCl₃₋ₙ(NMe2)ₙ, in the gas", "Ions by the loss of Cl from TiCl₃₋ₙ(OH)ₙ, in the gas", "Ions by the loss of Cl from TiCl₃₋ₙ(OMe)ₙ, in the gas"], "method": {"program": "PySCF 2.15.1, with density fitting. Our own code converges most of its orbitals, by direct minimisation, moves the atoms, and does some of its sums in a faster order.", "structures": "Relaxed in ωB97X-D3(BJ) and def2-TZVP (def2-SVP on C and H past 12 atoms), with core potentials beyond Kr, and with diffuse s and p functions for an anion. Differences of its forces gave the harmonic vibrations. Hirshfeld's charges and spins rest on spherical, spin-restricted Hartree–Fock atoms in their ground configurations, with fractional fillings.", "search": "A neutral's shapes, conformers and spins were searched with the learned potential OrbMol-v2, and then with DFT. Each ion was relaxed in its likely spins, first in def2-SVP, from the neutral's structure, from forms that the potential proposed and, with up to 8 atoms, from stretched and bent ones. It's the lowest form that any start reached, even if its bonds changed. Other isomers weren't searched for, and may lie lower.", "energies": "Differences of single points on those structures, with all electrons and scalar relativity (X2C), in x2c-TZVPPall with diffuse s, p and d functions (on H, x2c-TZVPall with a diffuse s). Each electronic state is the lowest found in ωB97X-D3(BJ), and the other methods start from it. Open shells are unrestricted, and so is a singlet where that was found to lower it. The main method is ωB97M-V, whose VV10 term is added after convergence, and B2GP-PLYP is a double hybrid. Each species has the spin that is lowest in ωB97M-V, unless all three other functionals put another lower. PBE0, and r²SCAN more so, tend to spread a hole or an extra electron too widely, which makes such ions too stable. An anion counts only if it holds its electron, in ωB97M-V and at its own structure, since the energy of one that doesn't depends on the basis.", "CCSD(T)": "On BHandHLYP's determinant of the same state, in x2c-QZVPPall with diffuse s to f functions (on H, x2c-TZVPPall with diffuse s and p). The empty orbitals are cut to the natural ones with fillings over about 10⁻⁴, and MP2 adds the rest. The valence is correlated, with the outer core of groups 1 to 12 and the filled d shell of groups 13 and 14. It isn't extrapolated to a complete basis.", "shared_terms": "Every method's value includes the same spin–orbit shift, from two-component X2C with Boettger's screening, in a split-valence basis, with 30% exact and 70% non-collinear Slater exchange, whose spin part is scaled where a transition metal's spin would otherwise change. In tests that scaling itself lowered a state by up to 0.14 eV (2% of an ionisation energy), and which states had it isn't recorded. The shift can also miss much of a degenerate level's lowering, which matters most in small radicals of heavy metals. Adiabatic values and thresholds are for 0 K, with the same unscaled zero-point energies. Vertical ones have none. An affinity is positive where the anion lies below the neutral.", "neutrals_whose_search_was_refined_in_PBE0-D3(BJ)_in_dft": ["TiCl3", "TiCl2"]}, "checks_against_measurements": ["On 24 measured vertical ionisation energies of transition metals' compounds (d⁰ and d¹⁰ halides and oxides, metallocenes and two carbonyls), ωB97M-V is off by a mean of 0.22 eV (2.3%), which passes the limit of 5% that was set beforehand, as do its trends. Its mean signed error is -0.7%, and its largest is 0.64 eV. Its differences between related molecules are 32% off, and 27 of the 30 that are clearly not zero have the right sign. The other methods' mean errors are PBE0-D3(BJ) 3.5% on 24, r²SCAN-D4 4.2% on 24, B2GP-PLYP-D3(BJ) 4.2% on 24, CCSD(T) 1.6% on 16.", "On 23 measured adiabatic ionisation energies of transition metals' compounds (small oxides, carbonyls, Cp compounds and three monofluorides), ωB97M-V is off by a mean of 0.22 eV (2.9%), which passes the limit of 5% that was set beforehand, as do its trends. It had no case like this one, so this counts as unchecked.", "On 36 measured adiabatic electron affinities of transition metals' compounds (mostly oxides and carbonyls, with only two halides), ωB97M-V is off by a mean of 0.20 eV (9.8%), which passes the limit of 12% that was set beforehand, as do its trends. It had no case like this one, so this counts as unchecked.", "On 14 measured vertical detachment energies (two thirds of them of metal halides' closed-shell anions), ωB97M-V is off by a mean of 0.13 eV (2.7%), but that is too few to judge. It gave no value for 1 more. Its mean signed error is -2.0%, and its largest is 0.22 eV. Its differences between related molecules are 17% off, and 5 of the 5 that are clearly not zero have the right sign. The other methods' mean errors are PBE0-D3(BJ) 11.1% on 14, r²SCAN-D4 15.0% on 14, B2GP-PLYP-D3(BJ) 5.4% on 14, CCSD(T) 1.2% on 14.", "On 16 measured thresholds of dissociative ionisation (of halomethanes, three hydrides and three carbonyls), ωB97M-V is off by a mean of 0.25 eV (2.1%), which passes the limit of 3% that was set beforehand, as do its trends. It had no case like this one, so this counts as unchecked.", "Vertical affinities and the other thresholds have no check of their own."], "check_of_the_search": "120 of these molecules, of up to 25 atoms, were drawn at random and calculated again from other starts, with twice the search. Of 63 main-group ones, 59 kept their ionisation energies and adiabatic affinity within 0.05 eV (about 0.5% of an ionisation energy), and in 1 a value changed by over 0.2 eV or only one search found the ion. Of 57 with a transition metal, 54 kept their ionisation energies and adiabatic affinity within 0.05 eV (about 0.5% of an ionisation energy), and in none a value changed by over 0.2 eV or only one search found the ion.", "check_in_a_second_code": "Psi4 1.11 repeated ωB97M-V's single points for 56 small molecules drawn at random, from its own first guess and with no search for the electronic state. Of 99 adiabatic ionisation energies and affinities, 88 agree within 0.02 eV (about 0.2% of an ionisation energy, or 1% of an affinity), and 9 differ by over 0.1 eV. In 8 of those Psi4's total energies are the higher, as they would be if it stopped in a higher state. The median difference is 0.3 meV. ", "doubts": ["Some of these results are doubtful; see the notes after them."], "ionisation": {"vertical_ionisation_energy": {"eV": {"ωB97M-V": 9.45, "PBE0-D3(BJ)": 9.24, "r²SCAN-D4": 8.87, "B2GP-PLYP-D3(BJ)": 8.96, "CCSD(T)": 9.1}, "agreement": "They agree on its sign, and span 0.58 eV (6% of ωB97M-V's).", "of_which_eV": {"spin–orbit": 0.0}}, "adiabatic_ionisation_energy": {"eV": {"ωB97M-V": 9.18, "PBE0-D3(BJ)": 8.98, "r²SCAN-D4": 8.67, "B2GP-PLYP-D3(BJ)": 8.76, "CCSD(T)": 8.86}, "agreement": "They agree on its sign, and span 0.51 eV (6% of ωB97M-V's).", "of_which_eV": {"zero-point": 0.02, "spin–orbit": 0.0}}, "the_ion's_relaxation_from_the_neutral's_structure_in_ωB97M-V_eV": -0.29, "the_orbital_that_is_emptied_in_ωB97M-V": {"percent_on": {"Ti 3d": 79, "Ti 4s": 10, "Cl 3p": 4, "beyond the free atoms' filled and partly filled shells": 6}, "rms_radius_Å": 1.1, "without_that_electron_it_is_a": "singlet"}}, "attachment": {"vertical_electron_affinity": {"eV": {"ωB97M-V": 1.68, "PBE0-D3(BJ)": 1.63, "r²SCAN-D4": 1.45, "B2GP-PLYP-D3(BJ)": 1.55, "CCSD(T)": 1.57}, "agreement": "They agree on its sign, and span 0.23 eV (14% of ωB97M-V's).", "of_which_eV": {"spin–orbit": 0.0}}, "adiabatic_electron_affinity": {"eV": {"ωB97M-V": 2.18, "PBE0-D3(BJ)": 2.04, "r²SCAN-D4": 1.84, "B2GP-PLYP-D3(BJ)": 2.0, "CCSD(T)": 1.96}, "agreement": "They agree on its sign, and span 0.34 eV (16% of ωB97M-V's).", "of_which_eV": {"zero-point": 0.02, "spin–orbit": 0.0}}, "anion's_vertical_detachment_energy": {"eV": {"ωB97M-V": 2.64, "PBE0-D3(BJ)": 2.53, "r²SCAN-D4": 2.3, "B2GP-PLYP-D3(BJ)": 2.48, "CCSD(T)": 2.49}, "agreement": "They agree on its sign, and span 0.34 eV (13% of ωB97M-V's).", "of_which_eV": {"spin–orbit": 0.0}}, "the_ion's_relaxation_from_the_neutral's_structure_in_ωB97M-V_eV": -0.47, "the_extra_electron's_orbital_in_the_relaxed_anion_in_ωB97M-V": {"percent_on": {"Ti 3d": 84, "Cl 3p": 10, "beyond the free atoms' filled and partly filled shells": 7}, "rms_radius_Å": 1.2, "without_that_electron_it_is_a": "doublet"}}, "breaking": {"a_threshold_is": "The least energy that an electron has to bring, for two parts at rest in their lowest forms. An ion can appear later than that, since no barrier or rate of breaking is calculated, and attachment happens only at the molecule's resonances, which aren't calculated either. A negative threshold means that the step gives out energy. To break a bond into neutrals or an ion pair, an electron usually has to excite the molecule first, which can take several eV more than the energy given. Only the breaks that are listed were calculated, and another, such as one within a ligand or the loss of H2 or HX, may need less.", "breaks": [{"parts": [{"species": "TiCl2", "name": "titanium dichloride", "spins": {"TiCl2": "triplet"}, "notes": ["Its ions weren't calculated here."]}, {"species": "Cl", "name": "chlorine atom", "spins": {"Cl": "doublet", "Cl⁺": "triplet", "Cl⁻": "singlet"}, "in_ωB97M-V_eV": {"adiabatic ionisation energy": 12.99, "adiabatic electron affinity": 3.59}}], "thresholds": [{"bond dissociation energy at 0 K": "TiCl3 → TiCl2 + Cl", "eV": {"ωB97M-V": 4.39, "PBE0-D3(BJ)": 4.46, "r²SCAN-D4": 4.7, "B2GP-PLYP-D3(BJ)": 4.47, "CCSD(T)": 4.56}, "agreement": "They agree on its sign, and span 0.31 eV (7% of ωB97M-V's).", "of_which_eV": {"zero-point": -0.05, "spin–orbit": -0.04}}, {"dissociative ionisation": "e⁻ + TiCl3 → TiCl2 + Cl⁺ + 2 e⁻", "eV": {"ωB97M-V": 17.37, "PBE0-D3(BJ)": 17.44, "r²SCAN-D4": 17.72, "B2GP-PLYP-D3(BJ)": 17.35, "CCSD(T)": 17.46}, "agreement": "They agree on its sign, and span 0.37 eV (2% of ωB97M-V's).", "of_which_eV": {"zero-point": -0.05, "spin–orbit": -0.01}, "dissociation_energy_of_TiCl3⁺_into_these_in_ωB97M-V_eV": 8.2}, {"dissociative attachment": "e⁻ + TiCl3 → TiCl2 + Cl⁻", "eV": {"ωB97M-V": 0.8, "PBE0-D3(BJ)": 0.94, "r²SCAN-D4": 1.13, "B2GP-PLYP-D3(BJ)": 0.96, "CCSD(T)": 1.04}, "agreement": "They agree on its sign, and span 0.33 eV (41% of ωB97M-V's).", "of_which_eV": {"zero-point": -0.05, "spin–orbit": 0.0}, "dissociation_energy_of_TiCl3⁻_into_these_in_ωB97M-V_eV": 2.98}]}], "notes": ["Some or all of the channels that give an ion of TiCl2 are missing here, and they may need much less than those given."]}, "structures": [{"species": "TiCl3", "spin": "doublet", "⟨S²⟩_in_ωB97M-V": 0.75, "in_ωB97X-D3(BJ)": {"parts": [{"part": "Ti", "count": 1, "Hirshfeld_charge_e": 0.49, "Hirshfeld_spin": 1.0}, {"part": "Cl", "count": 3, "distances_Å": {"Ti–Cl": 2.19}, "Hirshfeld_charge_e": -0.16, "Hirshfeld_spin": 0.0}], "angles_degrees": {"Cl–Ti–Cl": [120]}, "zero_point_energy_eV": 0.105, "harmonic_wavenumbers_cm⁻¹": "86 101 101 376 512 512", "atoms_Å": "Ti 0.000 0.000 0.000; Cl 0.498 -2.129 0.121; Cl -1.982 0.623 -0.694; Cl 1.484 1.506 0.572"}}, {"species": "TiCl3⁺", "spin": "singlet", "spins_relaxed": ["singlet", "triplet"], "starts_relaxed": {"by the learned potential": 22, "by DFT": 8}, "in_ωB97X-D3(BJ)": {"parts": [{"part": "Ti", "count": 1, "Hirshfeld_charge_e": 0.81}, {"part": "Cl", "count": 3, "distances_Å": {"Ti–Cl": 2.095}, "Hirshfeld_charge_e": 0.06}], "angles_degrees": {"Cl–Ti–Cl": [112, 113]}, "zero_point_energy_eV": 0.127, "harmonic_wavenumbers_cm⁻¹": "102 134 135 488 593 593", "atoms_Å": "Ti 0.000 0.000 0.000; Cl 0.645 -1.950 -0.412; Cl -1.629 0.573 -1.186; Cl 1.564 1.393 -0.058"}}, {"species": "TiCl3⁻", "spin": "triplet", "⟨S²⟩_in_ωB97M-V": 2.0, "spins_relaxed": ["singlet", "triplet"], "electronic_energies_of_other_low_spins_over_this_one_eV": {"singlet": {"ωB97M-V": 0.26, "PBE0-D3(BJ)": 0.29, "r²SCAN-D4": 0.25, "B2GP-PLYP-D3(BJ)": 0.31, "note": "This is a mixture of spins (⟨S²⟩ is 0.85 in ωB97M-V), so the pure singlet's gap may differ much. It's probably about twice as large."}}, "starts_relaxed": {"by the learned potential": 36, "by DFT": 14}, "in_ωB97X-D3(BJ)": {"parts": [{"part": "Ti", "count": 1, "Hirshfeld_charge_e": 0.16, "Hirshfeld_spin": 1.88}, {"part": "Cl", "count": 2, "distances_Å": {"Ti–Cl": 2.35}, "Hirshfeld_charge_e": -0.4, "Hirshfeld_spin": 0.05}, {"part": "Cl", "count": 1, "distances_Å": {"Ti–Cl": 2.33}, "Hirshfeld_charge_e": -0.37, "Hirshfeld_spin": 0.02}], "angles_degrees": {"Cl–Ti–Cl": [112, 124]}, "zero_point_energy_eV": 0.08, "harmonic_wavenumbers_cm⁻¹": "79 88 99 280 352 400", "atoms_Å": "Ti 0.000 0.000 0.000; Cl 0.701 -2.234 0.189; Cl -2.121 0.639 -0.722; Cl 1.680 1.513 0.637"}}], "notes_on_the_results": {"doubts": ["CCSD(T) is unsure, since its triples move it by 0.82 eV for the vertical ionisation energy (and over 0.6 eV for the adiabatic ionisation energy)."]}, "run_times": ["ωB97X-D3(BJ) relaxations of a neutral species, with its vibrations, and its single points in four functionals and with spin–orbit coupling, and its ions at that structure, its Hartree–Fock orbitals and its dipole in small fields, in PySCF, 2 runs (1 to 4 atoms): 20 to 705 s each on 4 vCPUs (AMD EPYC).", "CCSD(T) in a quadruple-zeta basis, in PySCF, 6 runs (4 atoms): 82 to 571 s each on 16 vCPUs (AMD EPYC, Intel Xeon).", "search over the ions' shapes, conformers and spins, with the learned potential OrbMol-v2 (4 atoms): 21 s on 4 vCPUs (AMD EPYC).", "ωB97X-D3(BJ) relaxations of a cation, with its vibrations, and its single points in four functionals and with spin–orbit coupling, in PySCF, 2 runs (1 to 4 atoms): 14 to 594 s each on 4 vCPUs (AMD EPYC).", "ωB97X-D3(BJ) relaxations of an anion, with its vibrations, and its single points in four functionals and with spin–orbit coupling, in PySCF, 2 runs (1 to 4 atoms): 13 to 838 s each on 4 vCPUs (AMD EPYC).", "ωB97X-D3(BJ) relaxations of a neutral species, with its vibrations, and its single points in four functionals and with spin–orbit coupling, in PySCF (3 atoms): 227 s on 4 vCPUs (AMD EPYC).", "CCSD(T) in a quadruple-zeta basis, in PySCF (3 atoms): 235 s on 8 vCPUs (AMD EPYC).", "CCSD(T) in a quadruple-zeta basis, in PySCF, 3 runs (1 atoms): 6 to 10 s each on 4 vCPUs (AMD EPYC)."]}